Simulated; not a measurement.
{"formula": "Mn2NbV3O12", "space_group": "C2/m", "property": "effective masses", "method": {"name": "r²SCAN+U without spin–orbit coupling or phonons, as the bare bands' conductivity masses, averaged over each edge's carriers at 300 K", "program": "The DFT code and BoltzTraP2 26.3.1", "known_error": "We have no test on magnets, whose masses depend strongly on the functional and the U."}, "notes": ["A carrier's mass is the harmonic mean over directions.", "The distance to the next band is the least at one k-point, among the states within 0.1 eV of the edge.", "A density-of-states mass is that of one band with both spins which would hold as many carriers.", "The moments are held in their order, which a real crystal may have lost at 300 K. Another order, even of nearly the same energy, can halve or double a heavy mass.", "The calculated cell is nearly 4 copies of a smaller one. That folds the bands, so the next band can be the same one, brought from another wavevector.", "These masses can depend strongly on the U, and with the same U two codes differed by a quarter in one of our tests. Real carriers in such a crystal may hop as small polarons, which are left out.", "The remaining notes are on the crystal's structure and ground state.", "In our tests on oxides of divalent Mn or Ni, the gap in r²SCAN with a U was mostly too narrow, by up to 1.8 eV.", "r²SCAN+U can choose the wrong magnetic order, or give one to a crystal that really has none."], "caution": "Some of these results are doubtful; see the notes after them.", "values": {"electron_mass_mₑ": 2.6, "electron_masses_by_direction_mₑ": {"along b": 1.4, "at 2° from the normal to the bc plane": 2.9, "at 2° from c": 9.5}, "electron_density_of_states_mass_mₑ": 2.8, "effective_density_of_conduction_states_at_300_K_per_cm3": 1.2e+20, "distance_to_the_next_conduction_band_of_its_spin_eV": 0.02, "distance_to_the_conduction_bottom_of_the_other_spin_eV": 0.23, "hole_mass_mₑ": 1.4, "hole_masses_by_direction_mₑ": {"at 5° from the normal to the ab plane": 0.84, "at 5° from a": 1.3, "along b": 7.7}, "hole_density_of_states_mass_mₑ": 1.2, "effective_density_of_valence_states_at_300_K_per_cm3": 3.4e+19, "distance_to_the_next_valence_band_of_its_spin_eV": 0.04, "distance_to_the_valence_top_of_the_other_spin_eV": 1.75}, "structure": {"cell": {"a": 18.335, "b": 7.157, "c": 6.753, "beta": 108.93}, "sites": [["Mn", "4g", 0, 0.2412, 0], ["Mn", "4i", 0.2524, 0, 0.5142], ["Nb", "4i", 0.1612, 0, 0.9607], ["V", "4i", 0.3472, 0, 0.0567], ["V", "8j", 0.0939, 0.2507, 0.5337], ["O", "4i", 0.0766, 0, 0.0466], ["O", "4i", 0.0983, 0, 0.6175], ["O", "4i", 0.242, 0, 0.203], ["O", "4i", 0.2669, 0, 0.8362], ["O", "4i", 0.4052, 0, 0.3812], ["O", "4i", 0.4221, 0, 0.9689], ["O", "8j", 0.0161, 0.2506, 0.3192], ["O", "8j", 0.1513, 0.2566, 0.8593], ["O", "8j", 0.1707, 0.2517, 0.4514]], "relaxed_in": "r²SCAN+U (U = 1.7 eV on Mn and 1 eV on V)", "starting_structure": "a calculated one from the Open Quantum Materials Database"}, "ground_state": {"method": "r²SCAN+U", "program": "dft", "energy_above_hull_meV_per_atom": 18, "magnetic_order": "ferromagnetic", "kind_of_order_is_decided_in_this_method": false}, "notes_on_the_results": {"notes": ["The gap of these bands, 1.23 eV, is well under HSE06's, 2.14, but HSE06 can overstate the gaps of such compounds, so either may be the nearer.", "The remaining notes are on the crystal's structure and ground state.", "The magnetic order is undecided, since the lowest states are too close to rank with confidence.", "The gap depends on the order: in r²SCAN+U and on the same k-points, another state, with opposed spins and no net moment, has a gap that is 0.30 eV wider."]}, "run_times": {"this_property": ["r²SCAN+U single point with band energies, 10 runs (36 atoms, 120 k-points, spin-polarised): from 71 s (bands at 37 k-points) to 4.1 min (bands at 160 k-points) on 16 vCPUs (Intel Xeon), summing to 28 min.", "BoltzTraP2, band interpolation and Boltzmann transport (36 atoms, 15 bands, 595 irreducible k-points): 25 s on 4 vCPUs (AMD EPYC).", "Together these used 7.4 vCPU-hours."]}}